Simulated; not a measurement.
{"formula": "Na2Ga2Te3", "space_group": "C2/m", "property": "band gap", "method": {"name": "HSE06, without phonons or spin–orbit coupling, but for the values that name the coupling", "program": "dft", "known_error": "In our tests on 150 semiconductors to which it gave 1 to 4 eV, HSE06 missed the measured gap by 0.3 eV on average, and was up to about 1 eV too narrow in ionic ones."}, "notes": ["HSE06's band edges were sought on its k-mesh, at points where the ground state's bands lie at or near their edges, and where its own levels pointed to a narrower gap. So a place that symmetry doesn't fix is usually taken from those bands, and is only rough.", "The change that spin–orbit coupling makes to the gap is from HSE06 made self-consistent with it.", "In our tests on 16 gaps under 4 eV, HSE06 with the coupling was 0.2 eV narrower than measured on average, and it can be 1 eV narrower in an ionic crystal.", "Coordinates of k are in the reciprocal axes of the conventional cell."], "structure": {"cell": {"a": 7.401, "b": 12.826, "c": 8.978, "beta": 105.96}, "sites": [["Na", "2a", 0, 0, 0], ["Na", "2d", 0, 0.5, 0.5], ["Na", "4g", 0, 0.3314, 0], ["Ga", "8j", 0.0464, 0.1664, 0.6395], ["Te", "4i", 0.2513, 0, 0.7585], ["Te", "8j", 0.2478, 0.1672, 0.2435]], "relaxed_in": "r²SCAN+rVV10", "starting_structure": "a calculated one, made by putting other elements into a structure from the Materials Project or the Crystallography Open Database and relaxing it with the learned potential PET-OMat"}, "values": {"band_gap_eV": 1.9, "gap_type": "indirect, but nearly direct", "valence_top_at": "near k = (0.1, 0.09, 0.46)", "conduction_bottom_at": "zone-boundary point k = (0.5, 0.5, 0)", "least_direct_gap_eV": 1.91, "least_direct_gap_at": "zone-boundary point k = (0, 0, 0.5)", "band_gap_with_spin_orbit_eV": 1.79, "gap_type_with_spin_orbit": "direct, or nearly so", "least_direct_gap_with_spin_orbit_eV": 1.79}, "ground_state": {"method": "r²SCAN+rVV10", "program": "dft", "energy_above_hull_meV_per_atom": 0, "band_gap_eV": 1.56, "band_gap_with_spin_orbit_eV": 1.47, "magnetic_order": "none"}, "run_times": {"this_property": ["HSE06 single point with band energies, 2 runs (14 atoms): 20 s (12 k-points, bands at 2 k-points) and 27 s (3×3×3 k-mesh, bands at 7 k-points) on 16 vCPUs (AMD EPYC).", "HSE06+SOC single point with band energies (14 atoms, 12 k-points, bands at 2 k-points): 2.2 min on 32 vCPUs (Intel Xeon).", "Together these used 85 vCPU-minutes."]}}